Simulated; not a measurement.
{"formula": "Hf6WSb2", "space_group": "P-62m", "property": "Bader charges", "method": {"name": "r²SCAN, with Bader's analysis of the density", "program": "our DFT code", "known_error": "In our tests on over 100 crystals, our DFT code's and VASP's mean charges of an element differed by 0.01 e in the median, and by about 0.3 e at most, in perchlorates, where our DFT code's match a calculation with all the electrons."}, "notes": ["Sites are numbered by element in the order of the structure's list, and are given only where an element's atoms differ by 0.05 e or more.", "A Bader charge is not an oxidation state: in a salt it's usually smaller, and in an alloy it also counts how the atoms share the space.", "Our own script averages the atoms' charges, and gives any maximum of the density on a bond between two like atoms of a non-metal or metalloid to those atoms.", "Electrons between the atoms, as in an electride, count as an atom's unless the density has a maximum there.", "The values leave out spin–orbit coupling."], "values": {"mean_charges_e": {"Hf": 1.02, "W": -2.46, "Sb": -1.83}, "charges_of_unlike_sites_e": {"Hf1": 1.07, "Hf2": 0.97}, "mean_basin_volumes_Å3": {"Hf": 17.5, "W": 27.9, "Sb": 30.1}}, "structure": {"cell": {"a": 7.779, "c": 3.684}, "sites": [["Hf", "3f", 0.3945, 0, 0], ["Hf", "3g", 0.7488, 0, 0.5], ["W", "1a", 0, 0, 0], ["Sb", "2d", "1/3", "2/3", 0.5]], "relaxed_in": "r²SCAN", "starting_structure": "a calculated one from the Open Quantum Materials Database"}, "ground_state": {"method": "r²SCAN", "program": "our DFT code", "energy_above_hull_meV_per_atom": 83, "magnetic_order": "none"}, "run_times": {"this_property": ["Our DFT code, r²SCAN single point with Bader charges (9 atoms, 686 k-points): 2.0 min on 4 vCPUs (Intel Xeon)."]}}